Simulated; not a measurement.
{"formula": "Ag2HgGeTeS3", "space_group": "Cm", "property": "surface energy and band edges", "of": {"face": "(1 1 -1)", "terminations": ["half a plane of Hg, with S at 0.62 Å beneath it as cut", "half a plane of Hg, with S at 0.94 Å beneath it as cut"]}, "method": {"name": "r²SCAN+rVV10 on a slab", "program": "dft"}, "notes": ["The cut leaves half of one plane on each side, and a face that ends in a whole plane can have very different values.", "The cut breaks 5.3 Ag–S (2.51 to 2.56 Å), 3.9 Hg–S (2.63 Å) and 1.3 Hg–Te (2.73 Å) bonds per nm², besides 2.6 Ag–Ag (3.18 Å) contacts, for the two new faces together.", "The slab's two sides differ, so its energy and stress are their means, and any pair of numbers is in the order of the terminations.", "The slab is bare and stoichiometric. A learned potential (PET-OMat) chose its cut and starting positions, from which r²SCAN+rVV10 relaxed it, with its middle held.", "The values leave out spin–orbit coupling.", "The remaining notes are on the crystal's structure and ground state.", "r²SCAN+rVV10 puts Cu's and Ag's filled d levels too high, so such a compound's gap is typically 0.6 to 1.1 eV too narrow, and can close."], "caution": "Some of these results are doubtful; see the notes after them.", "values": {"mean_surface_energy_J_per_m2": null, "ionisation_energy_eV": null, "electron_affinity_eV": null}, "structure": {"cell": {"a": 8.299, "b": 7.956, "c": 7.139, "beta": 124.1}, "sites": [["Ag", "4b", 0, 0.1998, 0], ["Hg", "2a", 0.4423, 0, 0.477], ["Ge", "2a", 0.9406, 0, 0.4612], ["Te", "2a", 0.3139, 0, 0.7557], ["S", "2a", 0.8216, 0, 0.6726], ["S", "4b", 0.3535, 0.2756, 0.2332]], "relaxed_in": "r²SCAN+rVV10", "starting_structure": "a calculated one from the Open Quantum Materials Database", "slab": {"atoms": 48, "thickness_A": 15.4, "surface_cell": {"a": 7.13, "b": 11.05, "gamma": 105.0}}}, "ground_state": {"method": "r²SCAN+rVV10", "program": "dft", "energy_above_hull_meV_per_atom": 41, "magnetic_order": "none"}, "notes_on_the_results": {"notes": ["More than 3.5 Å below the face, neighbouring atoms move 0.9 Å against each other as the slab relaxes, so it may no longer be a piece of this crystal. So its figures are unreliable, and none is given as a value."], "on_the_method": {"known_error": "None applies, since it gives no value."}}, "run_times": {"this_property": ["The learned potential PET-OMat, first guess at the structure, which DFT may not use (8 atoms): 7 s on 4 vCPUs (AMD EPYC).", "The learned potential PET-OMat, screening and relaxations of candidate slabs, 4 runs (at most 128 atoms): from 34 s (1 face) to 3.5 min (13 faces) on 16 vCPUs, summing to 6.8 min.", "r²SCAN+rVV10 single point, 4 runs: from 19 s (8 atoms, 150 k-points) to 5.8 min (32 atoms, 25 k-points, cell with vacuum) on 4 vCPUs, summing to 8.0 min.", "r²SCAN+rVV10 single point, 6 runs: from 42 s (8 atoms, 1,100 k-points) to 3.8 min (64 atoms, 40 k-points, cell with vacuum) on 16 vCPUs (AMD EPYC), summing to 12 min.", "r²SCAN+rVV10 single point (48 atoms, 12 k-points, cell with vacuum): 4 s on one H100 GPU.", "r²SCAN+rVV10 relaxation in a fixed cell, 2 runs (12 k-points, cell with vacuum, 9 steps): 8 s (48 atoms) and 10 s (64 atoms) on one H100 GPU.", "r²SCAN+rVV10 single point with band energies (64 atoms, 12 k-points, bands at 17 k-points, cell with vacuum): 3.3 min on 16 vCPUs (AMD EPYC).", "r²SCAN+rVV10 single point with band energies (8 atoms, 100 k-points, bands at 1 k-point): 16 s on 4 vCPUs (Intel Xeon).", "HSE06 single point with band energies, 2 runs (8 atoms, 75 k-points): 25 s (bands at 4 k-points) and 28 s (bands at 5 k-points) on 16 vCPUs (AMD EPYC).", "HSE06 single point (8 atoms, 75 k-points): 41 s on 16 vCPUs (AMD EPYC).", "r²SCAN+rVV10 single point with band energies (8 atoms, 75 k-points, bands at 1 k-point): 11 s on 4 vCPUs (AMD EPYC).", "r²SCAN+rVV10 single point with band energies (40 atoms, 16 k-points, bands at 20 k-points, cell with vacuum): 60 s on 16 vCPUs (AMD EPYC).", "r²SCAN+rVV10 single point, 8 runs: from 17 s (24 atoms, 16 k-points, cell with vacuum) to 4.1 min (64 atoms, 40 k-points, cell with vacuum) on 16 vCPUs (AMD EPYC), summing to 9.6 min.", "HSE06 single point (48 atoms, 6 k-points, cell with vacuum): 3.9 min on 16 vCPUs (AMD EPYC).", "r²SCAN+rVV10 relaxation in a fixed cell, 3 runs (cell with vacuum): from 53 s (24 atoms, 16 k-points, 8 steps) to 96 s (48 atoms, 8 k-points, 9 steps) on 16 vCPUs (AMD EPYC), summing to 3.8 min.", "Together these used 12 vCPU-hours and 22 s of an H100.", "These runs were for 4 cuts of its faces together."]}}